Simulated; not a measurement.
{"formula": "LaRh6GeSb3", "space_group": "P-6m2", "property": "electric field gradients and quadrupole couplings", "method": {"name": "r²SCAN", "program": "dft", "known_error": "In our tests on 74 crystals, 83 quadrupole couplings of various elements lay typically 10% from the measured ones, and within 25% four times in five, though small ones can be far off."}, "notes": ["The gradients are for atoms at rest. Vzz is the tensor's principal value of largest size. A coupling is the size of eQVzz/h, for the isotope's tabulated quadrupole moment Q (Stone, IAEA, INDC(NDS)-0833, 2021). A site's number counts its element's sites in the structure's order.", "Spin–orbit coupling is left out, which can move the gradients at and beside Sb. In our tests it moved some heavy elements' by next to nothing, and Bi's in Bi₂Se₃ by over half."], "caution": "Some of these results are doubtful; see the notes after them.", "values": {"sites": {"La": {"Vzz_1e21_V_per_m2": -4.66, "asymmetry": 0.0, "isotope": "139La", "quadrupole_coupling_size_MHz": 23.2, "highest_NQR_line_MHz": 4.97}, "Rh1": {"Vzz_1e21_V_per_m2": -1.0, "asymmetry": 0.6}, "Rh2": {"Vzz_1e21_V_per_m2": 1.57, "asymmetry": 0.06}, "Ge": {"Vzz_1e21_V_per_m2": -0.97, "asymmetry": 0.0, "isotope": "73Ge", "quadrupole_coupling_size_MHz": 4.61, "highest_NQR_line_MHz": 0.768}, "Sb": {"Vzz_1e21_V_per_m2": 10.7, "asymmetry": 0.54, "Vzz_axis": "at right angles to c", "isotope": "121Sb", "quadrupole_coupling_size_MHz": 141, "highest_NQR_line_MHz": 40.1}}}, "structure": {"cell": {"a": 7.479, "c": 4.024}, "sites": [["La", "1a", 0, 0, 0], ["Rh", "3j", 0.529, 0.471, 0], ["Rh", "3k", 0.207, 0.793, 0.5], ["Ge", "1c", "1/3", "2/3", 0], ["Sb", "3k", 0.807, 0.193, 0.5]], "relaxed_in": "r²SCAN", "starting_structure": "a calculated one from the Open Quantum Materials Database"}, "ground_state": {"method": "r²SCAN", "program": "dft", "energy_above_hull_meV_per_atom": 13, "magnetic_order": "none"}, "notes_on_the_results": {"notes": ["By Löwdin's projections, Sb's p orbital along the axis of Vzz holds 1.03 electrons, and the two across it 1.14 each on average. These counts move charge from anions to cations, so they compare only between sites with like neighbours, and to about 0.03 electron. In our tests an imbalance of under 0.2 electron followed the gradient poorly.", "At La, Rh1, Rh2 and Ge, a coarser mesh of k-points may change the gradient by up to a quarter, or by 0.04 × 10²¹ V/m² where it is small."]}, "run_times": {"this_property": ["r²SCAN single point with electric field gradients (11 atoms, 1,296 k-points): 20 s on 16 vCPUs (AMD EPYC).", "r²SCAN single point with electric field gradients (11 atoms, 588 k-points): 36 s on 4 vCPUs (AMD EPYC).", "r²SCAN single point (11 atoms, 588 k-points): 55 s on 4 vCPUs (AMD EPYC).", "Together these used 11 vCPU-minutes."]}}